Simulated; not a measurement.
{"formula": "K2Cd(SeO3)2", "space_group": "R-3m", "property": "point defect", "of": {"defect": "Ba on K's site"}, "method": {"name": "HSE06 supercell at one k-point, with the atoms held where r²SCAN left them after a search in PBEsol, and corrected for its size", "program": "VASP 6.6.1, with our DFT code for the band gap and the permittivities, and pydefect 0.10.1 for the correction"}, "notes": ["Charges from +1 to −1 were calculated, in a supercell of 66 atoms whose images lie 10.7 Å apart. There, at one mean-value k-point, away from Γ, VASP relaxed twelve defect structures with PBEsol, and then, with r²SCAN, the best at each charge that the defect held. A relaxation stops, often at its first step in the second functional, once it is predicted to gain under 4 meV more in the first or 8 meV in the second, and that gain is counted. One that runs out of steps may have up to 50 meV left. The size correction (after Kumagai and Oba) uses a static permittivity of 5.0 to 10.4 by axis.", "This Ba has its usual valence at a charge of +1, so at −1 the last electrons may be trapped on the host's atoms beside it. Only the nearest neighbours are listed, so longer bonds may be left out.", "The remaining notes are on the crystal's structure and ground state.", "The gap in r²SCAN is typically 20 to 30% too narrow, by our tests."], "caution": "Some of these results are doubtful; see the notes after them.", "values": {"host_band_gap_eV": 5.47, "stable_charges": null, "transition_levels": [{"charges": "+1/-1", "above_valence_band_eV": null, "below_conduction_band_eV": null}]}, "structure": {"cell": {"a": 5.699, "c": 18.914}, "sites": [["K", "6c", 0, 0, 0.196], ["Cd", "3a", 0, 0, 0], ["Se", "6c", 0, 0, 0.3762], ["O", "18h", 0.1561, 0.8439, 0.5861]], "relaxed_in": "r²SCAN", "starting_structure": "a measured one from the Crystallography Open Database"}, "ground_state": {"method": "r²SCAN", "program": "our DFT code", "energy_above_hull_meV_per_atom": 0, "magnetic_order": "none"}, "notes_on_the_results": {"notes": ["VASP then ran HSE06 on three of the defect's structures and on the perfect cell, with the atoms held. Those are the states that were stable in r²SCAN or might become so, and the hybrid hasn't tested any other charge. The valence-band top is the perfect cell's highest level, moved by r²SCAN's step from its k-point to the true top, and the gap of 5.5 eV is HSE06's by our DFT code.", "The study in r²SCAN has these doubts. At a charge of −1, but for the move of the conduction-band bottom to HSE06's, electrons are bound hardly more deeply than in the perfect crystal, if at all, and may lie on the host. So that charge isn't counted. Whether a charge more negative than +1 is stable isn't known, since that turns on an energy that this method can't give. The hybrid ran only on its structures, so a level beside a charge of −1 isn't settled here either.", "As the Fermi level rises through the gap, the defect's charge seems to go from +1 to −1. (+1/−1) isn't settled, and came out 4.57 eV above the valence-band top and 0.90 eV below the conduction-band bottom. It takes more than one electron at once (negative U), and there the charge 0 lies 0.31 eV higher.", "Counting from the valence-band top, the study from r²SCAN's energies, in the same gap, has (+1/−1) at 4.44 eV. Not all of that study's levels are settled.", "At a charge of +1, it has 9 O at 2.73 to 3.01 Å and 1 Se at 3.43 Å, where K had 9 O at 2.80 to 3.05 Å and 1 Se at 3.41 Å. At a charge of −1, it has 9 O at 2.82 to 3.05 Å and 1 Se at 3.51 Å, where K had 9 O at 2.80 to 3.05 Å and 1 Se at 3.41 Å, and one O atom has moved 1.2 Å off its site.", "At a charge of −1, HSE06 leaves a force of 0.8 eV/Å, net of any in the perfect cell, on an atom, so that state might gain up to some tenths of an eV by relaxing.", "HSE06 often makes so wide a gap too narrow, by a few tenths of an eV or, in the widest, by over 2 eV, so levels may lie further from one edge or both than is given, and one just inside the true gap may be missed."], "on_the_method": {"known_error": "Twenty donors' levels were 0.13 eV from measured ones on average, but the eight deeper than 0.1 eV were 0.3 off and the worst 1.2."}}, "run_times": {"this_property": ["Our DFT code, r²SCAN single point (11 atoms, 4×4×4 k-mesh): 6 s on 4 vCPUs (Intel Xeon).", "Our DFT code, HSE06 single point with band energies (11 atoms, 36 k-points, bands at 3 k-points): 32 s on 16 vCPUs (Intel Xeon).", "Our DFT code, r²SCAN single point with band energies (11 atoms, 100 k-points, bands at 4 k-points): 9 s on 4 vCPUs (Intel Xeon).", "Our DFT code, r²SCAN DFPT Γ-point phonons, permittivity and Born charges with their ground state (11 atoms, 4×4×4 k-mesh, further k-points of its own for the field's response): 27 s on 16 vCPUs (Intel Xeon).", "pydefect, finite-size charge corrections, 13 runs: 2 to 3 s each on 4 vCPUs, summing to 30 s.", "Its runs, timed or not, include those on the perfect crystal, and the semilocal search for the defect's structures."]}}